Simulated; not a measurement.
{"formula": "CuZn2InSe4", "space_group": "I-42m", "property": "point defect", "of": {"defect": "Cr on Zn's site"}, "method": {"name": "HSE06 supercell at one k-point, with the atoms held where r²SCAN left them after a search in PBEsol, and corrected for its size", "program": "VASP 6.6.1, with our DFT code for the band gap and the permittivities, our DFT code for the step to the valence-band top, and pydefect 0.10.1 for the correction", "known_error": "Twelve levels of V to Ni in five semiconductors, none an oxide or halide, lay 0.2 eV too near the valence band on average and up to 0.75. Any check of this hybrid's levels against measurement, here or in the notes, used r²SCAN's step from the supercell's highest filled level to the valence-band top. None was repeated with the hybrid's own step, which is used here. That step is calculated in our DFT code, and is taken to be the same in VASP."}, "notes": ["Charges from +4 to −2 were calculated, in a supercell of 48 atoms whose images lie 10.7 Å apart. There, at one mean-value k-point, away from Γ, VASP relaxed 37 defect structures with PBEsol, and then, with r²SCAN, the best at each charge that the defect held. A relaxation stops, often at its first step in the second functional, once it is predicted to gain under 4 meV more in the first or 8 meV in the second, and that gain is counted. One that runs out of steps may have up to 50 meV left. The size correction (after Kumagai and Oba) uses a static permittivity of 11.0 to 11.2 by axis.", "Where Cr has a partly filled d or f shell, its levels are less sure, since its structures and spins are r²SCAN's, and a hybrid too can misplace such a shell.", "Only the nearest neighbours are listed, so longer bonds may be left out.", "The remaining notes are on the crystal's structure and ground state.", "r²SCAN puts Cu's and Ag's filled d levels too high, so such a compound's gap is typically 0.6 to 1.1 eV too narrow, and can close."], "caution": "Some of these results are doubtful; see the notes after them.", "values": {"host_band_gap_eV": 1.43, "stable_charges": [1, 0], "transition_levels": [{"charges": "+1/0", "above_valence_band_eV": 0.07, "below_conduction_band_eV": 1.36}]}, "structure": {"cell": {"a": 5.735, "c": 11.497}, "sites": [["Cu", "2a", 0, 0, 0], ["Zn", "4d", 0, 0.5, 0.25], ["In", "2b", 0, 0, 0.5], ["Se", "8i", 0.2356, 0.2356, 0.1284]], "relaxed_in": "r²SCAN", "starting_structure": "a calculated one from the Materials Project"}, "ground_state": {"method": "r²SCAN", "program": "our DFT code", "energy_above_hull_meV_per_atom": 5, "magnetic_order": "none"}, "notes_on_the_results": {"notes": ["VASP then ran HSE06 on four of the defect's structures and on the perfect cell, with the atoms held. Those are the states that were stable in r²SCAN or might become so, and the hybrid hasn't tested any other charge. The valence-band top is the perfect cell's highest level, moved by HSE06's own step from its k-point to the true top, and the gap of 1.4 eV is HSE06's by our DFT code. The step from the perfect cell's highest filled level to the valence-band top is 0.30 eV, by two HSE06 runs in our DFT code on r²SCAN's structures: the perfect supercell at its one k-point, and the crystal's own cell on a k-mesh. Having only one k-point shifts that level, usually downwards through the exact exchange, and counting the step from it cancels that error.", "As the Fermi level rises through the gap, the defect's charge goes from +1 to 0. (+1/0) lies 0.07 eV above the valence-band top and 1.36 eV below the conduction-band bottom. No negative state was found to be stable in the gap (though the crossing (0/−1) lies only 0.11 eV inside the conduction band).", "Counting from the valence-band top, the study from r²SCAN's energies, in the same gap, has (+2/+1) at 0.04 eV; (+1/0) at 0.58 eV.", "At a charge of +1, with three unpaired electrons and 84% of the atoms' spin on one Cr, it has 4 Se at 2.49 Å, where Zn had 4 Se at 2.47 Å. At a charge of 0, with four unpaired electrons and 95% of the atoms' spin on one Cr, it has 4 Se at 2.49 to 2.57 Å, where Zn had 4 Se at 2.47 Å.", "The level (+1/0) lies so near the valence-band top that the charge +1 may not be stable."]}, "run_times": {"this_property": ["Our DFT code, r²SCAN single point (8 atoms, 75 k-points): 10 s on 4 vCPUs (AMD EPYC).", "Our DFT code, HSE06 single point (8 atoms, 75 k-points): 33 s on 16 vCPUs (AMD EPYC).", "Our DFT code, r²SCAN single point with band energies (8 atoms, 5×5×5 k-mesh, bands at 4 k-points): 12 s on 4 vCPUs (AMD EPYC).", "Our DFT code, r²SCAN DFPT Γ-point phonons, permittivity and Born charges with their ground state (8 atoms, 200 k-points, further k-points of its own for the field's response): 70 s on 16 vCPUs (AMD EPYC).", "pydefect, finite-size charge corrections, 38 runs: 2 to 3 s each on 4 vCPUs, summing to 84 s.", "Our DFT code, HSE06 single point of the perfect supercell for the step to the valence-band top (48 atoms, 1 k-point): 12 s on 16 vCPUs (Intel Xeon).", "Our DFT code, HSE06 single point with band edges for the step to the valence-band top (8 atoms, 125 k-points): 14 s on 16 vCPUs (Intel Xeon).", "Its runs, timed or not, include those on the perfect crystal, and the semilocal search for the defect's structures."]}}